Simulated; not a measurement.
{"formula": "C12H12HgI2N2", "space_group": "P-1", "property": "effective masses", "method": {"name": "r²SCAN+rVV10 without spin–orbit coupling or phonons, as the bare bands' conductivity masses, averaged over each edge's carriers at 300 K", "program": "The DFT code and BoltzTraP2 26.3.1"}, "notes": ["A carrier's mass is the harmonic mean over directions.", "The distance to the next band is the least at one k-point, among the states within 0.1 eV of the edge.", "A density-of-states mass gives the effective density of states at 300 K, and can lie under the conductivity mass where a band isn't parabolic.", "Spin–orbit coupling on its heavy atoms can change the masses markedly.", "Values are capped at 50 mₑ. A heavier mass is only rough, and the interpolation's noise can make it far too light.", "Coordinates of k are in the reciprocal axes of the conventional cell.", "The remaining notes are on the crystal's structure and ground state.", "In a crystal of molecules, the gap in r²SCAN+rVV10 was typically 35 to 45% narrower than by G₀W₀ in our tests.", "With spin–orbit coupling a gap in r²SCAN+rVV10 is usually too narrow, so it needn't be nearer the real one than the gap without."], "caution": "The crystal's structure or ground state is in some doubt; see the notes after the results.", "structure": {"cell": {"a": 7.862, "b": 10.273, "c": 9.886, "alpha": 69.35, "beta": 86.47, "gamma": 72.94}, "sites": [["N", "2i", 0.164, 0.3009, 0.4148], ["N", "2i", 0.2858, 0.5322, 0.2834], ["H", "2i", -0.0049, 0.1986, 0.9033], ["H", "2i", 0.0742, 0.014, 0.6682], ["H", "2i", 0.1028, 0.1254, 0.4006], ["H", "2i", 0.0982, 0.0195, 0.9048], ["H", "2i", 0.2028, 0.3727, 0.7159], ["H", "2i", 0.2264, 0.1254, 0.9314], ["H", "2i", 0.2531, 0.5632, 0.6117], ["H", "2i", 0.2385, 0.8584, 0.535], ["H", "2i", 0.3718, 0.6651, 0.1001], ["H", "2i", 0.4246, 0.8269, 0.2182], ["H", "2i", 0.4311, 0.8823, 0.4386], ["H", "2i", 0.445, 0.7366, 0.606], ["Hg", "2i", 0.2145, 0.3909, 0.1566], ["C", "2i", 0.1059, 0.1164, 0.6224], ["C", "2i", 0.1223, 0.177, 0.4749], ["C", "2i", 0.1121, 0.1287, 0.8715], ["C", "2i", 0.132, 0.1879, 0.7124], ["C", "2i", 0.1783, 0.3165, 0.648], ["C", "2i", 0.1952, 0.37, 0.4987], ["C", "2i", 0.2537, 0.5016, 0.4247], ["C", "2i", 0.2799, 0.5878, 0.498], ["C", "2i", 0.3467, 0.6454, 0.2138], ["C", "2i", 0.341, 0.7079, 0.4261], ["C", "2i", 0.376, 0.7357, 0.2804], ["C", "2i", 0.3672, 0.8015, 0.5045], ["I", "2i", 0.1611, 0.6231, 0.8811], ["I", "2i", 0.4557, 0.1401, 0.148]], "relaxed_in": "r²SCAN+rVV10", "starting_structure": "a measured one from the Crystallography Open Database"}, "values": {"electron_mass_mₑ": 6.8, "electron_masses_by_direction_mₑ": {"at 7° from b": 3.6, "at 7° from the normal to the bc plane": 6.9, "at 2° from the normal to the ab plane": "over 50"}, "electron_density_of_states_mass_mₑ": 5.7, "effective_density_of_conduction_states_at_300_K_per_cm3": 3.4e+20, "conduction_bottom_at": "zone-boundary point k = (0.5, 0.5, 0)", "distance_to_the_next_conduction_band_eV": 0.22, "hole_mass_mₑ": 7.8, "hole_masses_by_direction_mₑ": {"at 5° from a": 3.1, "at 10° from the normal to the ab plane": 21, "at 12° from the normal to the ac plane": "over 50"}, "hole_density_of_states_mass_mₑ": 6.0, "effective_density_of_valence_states_at_300_K_per_cm3": 3.7e+20, "valence_top_at": "Γ", "distance_to_the_next_valence_band_eV": 0.18}, "ground_state": {"method": "r²SCAN+rVV10", "program": "dft", "energy_above_hull_meV_per_atom": 178, "magnetic_order": "none"}, "notes_on_the_results": {"notes": ["Electrons, whose edge lies at the zone-boundary point k = (0.5, 0.5, 0): 3.56 mₑ at 7° from b, 6.91 at 7° from the normal to the bc plane and 68 at 2° from the normal to the ab plane, with a harmonic mean of 6.82. Their density-of-states mass, with all bands and valleys, is 5.70 mₑ. At the edge's own wavevector, the next band lies 0.35 eV higher. Among the states within 0.1 eV of the edge, that vertical distance falls to about 0.22 eV.", "Holes, whose edge lies at Γ: 3.15 mₑ at 5° from a, 21.3 at 10° from the normal to the ab plane and 51 at 12° from the normal to the ac plane, with a harmonic mean of 7.80. Their density-of-states mass, with all bands and valleys, is 5.96 mₑ. At the edge's own wavevector, the next band lies 0.26 eV lower. Among the states within 0.1 eV of the edge, that vertical distance falls to about 0.18 eV.", "The remaining notes are on the crystal's structure and ground state.", "The crystal's relaxation moved far from the starting structure.", "Its volume ends 7% smaller and its cell's a ends 7% shorter than in the measured structure from which it began. The calculation leaves out thermal and zero-point expansion."], "on_the_method": {"known_error": "We have no test on crystals of molecules or on bands as narrow as its electrons' and holes', whose masses depend strongly on the functional, and whose real carriers often hop as small polarons."}}, "run_times": {"this_property": ["r²SCAN+rVV10 single point with band energies, 4 runs (58 atoms, 18 k-points): from 33 s (bands at 42 k-points) to 95 s (bands at 320 k-points) on 16 vCPUs, summing to 4.4 min.", "BoltzTraP2, band interpolation and Boltzmann transport (58 atoms, 9 bands, 272 irreducible k-points): 3 s on 4 vCPUs (Intel Xeon).", "Together these used 70 vCPU-minutes."]}}